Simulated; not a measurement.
{"formula": "CaAl2O4", "space_group": "P2_1/m", "property": "thermal expansion", "method": {"name": "the quasi-harmonic approximation to first order (Grüneisen's relation), by finite displacements in r²SCAN", "program": "The DFT code for the forces and stresses, with our own scripts for the phonons and their sums", "known_error": "In our test of r²SCAN on 31 insulators without moments, mostly simple and all bonded in three dimensions, the mean coefficient near 300 K was typically 9% from the measured one, and nine in ten were within 20%, while the seven whose axes were compared, all uniaxial, were typically 1 × 10⁻⁶/K off along an axis and 4 at worst, which a crystal that expands more may exceed."}, "notes": ["The phonons are frozen waves at 6 special wavevectors, in supercells of up to 56 atoms, with the crystal pulled and pushed by up to 0.8%.", "The modes and the stiffness are kept as at 0 K, so above 300 K a real crystal's coefficient usually rises further than these do.", "The full quasi-harmonic approximation, which lets the crystal soften as it swells and here, as a simplification, takes each frequency as a straight line in the strain, tends to overshoot in insulators.", "The listed modes are at the volume of 0 K, and their Grüneisen parameters are for pressure from all sides. A single mode's is less sure than a group's, above all at a low frequency.", "Left out are defects, melting and other changes of phase, and any anharmonicity beyond the modes' shift with strain.", "A mean coefficient is over the directions, and at one temperature unless a range is named. The bulk moduli are Reuss's bound. Those at 0 and 300 K are the static lattice's at those temperatures' volumes, so they have only the softening that comes from swelling. The modes are grouped by frequency, and their Grüneisen parameters are weighted by heat capacity. Those, the thermal pressures and any compliances are at the volume of 0 K with zero-point motion, and the mean coefficient is the thermal pressure over three times the modulus there.", "Wavevectors q are in the reciprocal axes of the conventional cell.", "The remaining notes are on the crystal's structure and ground state.", "The gap in r²SCAN is typically 20 to 30% too narrow, by our tests."], "values": {"mean_linear_expansion_at_300_K_1e-6_per_K": 7.8, "expansion_by_axis_at_300_K_1e-6_per_K": {"a": 7.0, "b": 8.1, "c": 8.6}, "principal_expansions_at_300_K_1e-6_per_K": [6.8, 8.1, 8.6], "mean_linear_expansion_by_temperature_1e-6_per_K": {"100 K": 2.2, "200 K": 5.8, "300 K": 7.8, "400 K": 8.9, "500 K": 9.5, "700 K": 10.1, "1000 K": 10.4, "1300 K": 10.6}, "mean_linear_expansion_from_300_to_1000_K_1e-6_per_K": 9.8, "fully_quasi_harmonic_expansion_at_300_K_1e-6_per_K": 8.1, "mean_gruneisen_parameter_at_300_K": 1.39, "mean_frequency_by_third_of_the_modes_cm-1": {"lowest": 248, "middle": 436, "highest": 635}, "gruneisen_parameter_by_third_of_the_modes": {"lowest": 1.7, "middle": 1.3, "highest": 1.1}, "part_of_mean_expansion_by_third_of_the_modes_1e-6_per_K": {"lowest": 4.0, "middle": 2.4, "highest": 1.4}, "thermal_pressure_at_300_K_MPa_per_K": 3.8, "zero_point_swelling_percent_of_volume": 0.94, "volume_at_300_K_Å3_per_atom": 10.46, "density_at_300_K_g_per_cm3": 3.58, "static_bulk_modulus_GPa": 168, "bulk_modulus_at_0_K_GPa": 162, "bulk_modulus_at_300_K_GPa": 160, "heat_capacity_at_constant_pressure_at_300_K_J_per_K_mol_atoms": 17.4, "specific_heat_at_300_K_J_per_g_K": 0.772, "calculated_wavevectors": [{"at": "q = (0, 0, 1/2)", "percent_of_zone": 12.5, "modes_as_cm-1_and_gruneisen_parameter": [[74, 3.5], [87, -0.5], [117, 2.7], [155, 1.8], [187, 2.04], [217, 2.42], [244, 2.02], [247, 1.09], [262, 1.37], [268, 1.68], [299, 1.6], [322, 1.05], [329, 1.1], [335, 0.92], [344, 1.13], [344, 1.14], [345, 1.16], [388, 0.83], [405, 0.64], [407, 1.22], [438, 1.56], [442, 1.67], [447, 1.17], [460, 1.02], [474, 1.43], [475, 0.97], [486, 0.6], [505, 3.17], [523, 1.04], [538, 0.87], [571, 1.11], [573, 1.26], [617, 1.03], [625, 2.0], [627, 2.07], [631, 0.94], [643, 0.98], [664, 0.52], [670, 0.63], [725, 0.93], [746, 1.42], [836, 0.61]]}, {"at": "q = (1/2, 0, 1/2)", "percent_of_zone": 12.5, "modes_as_cm-1_and_gruneisen_parameter": [[155, 0.9], [165, 1.4], [173, 1.16], [193, 1.61], [202, 1.13], [211, 1.2], [224, 2.52], [248, 1.58], [252, 1.81], [271, 1.23], [298, 1.55], [313, 1.47], [318, 1.21], [325, 1.13], [375, 0.77], [382, 0.75], [401, 1.02], [402, 1.21], [416, 0.97], [418, 1.14], [428, 1.25], [432, 1.2], [456, 1.14], [470, 0.97], [471, 0.94], [480, 1.47], [517, 1.62], [518, 2.99], [519, 0.92], [543, 1.18], [553, 0.58], [559, 2.68], [586, 0.97], [592, 1.12], [615, 0.87], [635, 0.9], [675, 0.65], [698, 0.78], [703, 1.52], [720, 1.56], [735, 0.63], [741, 0.71]]}, {"at": "q = (0, 1/4, 1/2)", "percent_of_zone": 25.0, "modes_as_cm-1_and_gruneisen_parameter": [[134, 1.2], [139, 2.5], [156, 1.1], [167, 2.1], [219, 2.19], [226, 1.81], [244, 1.88], [253, 2.46], [256, 1.44], [266, 2.12], [320, 0.85], [330, 0.95], [339, 1.49], [355, 1.16], [358, 1.07], [360, 0.94], [369, 1.1], [380, 1.49], [407, 1.04], [417, 1.04], [434, 1.54], [439, 1.77], [440, 1.52], [448, 1.32], [477, 1.26], [479, 1.43], [498, 1.32], [514, 1.19], [522, 1.29], [561, 1.29], [563, 1.31], [585, 0.84], [589, 0.97], [595, 0.92], [598, 0.93], [617, 1.02], [629, 1.15], [697, 1.05], [702, 1.01], [730, 0.93], [767, 0.9], [793, 1.11]]}, {"at": "q = (1/2, 1/4, −1/2)", "percent_of_zone": 25.0, "modes_as_cm-1_and_gruneisen_parameter": [[161, 2.3], [168, 2.4], [186, 1.85], [205, 1.3], [215, 1.98], [218, 1.27], [242, 1.25], [245, 1.78], [274, 2.21], [283, 1.97], [328, 1.32], [342, 1.09], [346, 1.21], [354, 1.34], [359, 0.97], [376, 1.27], [393, 1.1], [396, 1.0], [405, 1.2], [423, 1.31], [435, 1.46], [448, 1.51], [480, 1.49], [481, 0.76], [491, 1.25], [494, 1.59], [500, 1.23], [512, 1.01], [527, 1.3], [533, 1.36], [541, 1.12], [541, 1.3], [587, 1.03], [587, 1.21], [605, 0.93], [623, 1.04], [647, 0.61], [650, 0.79], [709, 1.23], [732, 1.21], [757, 0.9], [770, 0.97]]}, {"at": "q = (0, 1/2, 1/2)", "percent_of_zone": 12.5, "modes_as_cm-1_and_gruneisen_parameter": [[181, 1.7], [181, 1.7], [188, 1.95], [188, 1.95], [219, 2.59], [219, 2.59], [237, 1.25], [237, 1.25], [298, 1.59], [298, 1.59], [319, 1.03], [319, 1.03], [364, 1.73], [364, 1.73], [375, 1.12], [375, 1.12], [399, 1.66], [399, 1.66], [410, 1.12], [410, 1.12], [423, 1.46], [423, 1.46], [440, 1.4], [440, 1.4], [465, 1.57], [465, 1.57], [497, 1.29], [497, 1.29], [541, 1.08], [541, 1.08], [571, 0.81], [571, 0.81], [590, 1.27], [590, 1.27], [622, 0.82], [622, 0.82], [669, 0.93], [669, 0.93], [709, 0.95], [709, 0.95], [770, 0.98], [770, 0.98]]}, {"at": "q = (1/2, 1/2, 1/2)", "percent_of_zone": 12.5, "modes_as_cm-1_and_gruneisen_parameter": [[163, 2.6], [163, 2.6], [211, 2.33], [211, 2.33], [230, 1.82], [230, 1.82], [283, 1.41], [283, 1.41], [298, 1.66], [298, 1.66], [339, 1.75], [339, 1.75], [352, 1.7], [352, 1.7], [367, 0.78], [367, 0.78], [380, 0.93], [380, 0.93], [431, 1.13], [431, 1.13], [448, 1.37], [448, 1.37], [460, 1.34], [460, 1.34], [475, 1.4], [475, 1.4], [522, 1.28], [522, 1.28], [542, 1.24], [542, 1.24], [576, 1.17], [576, 1.17], [583, 1.12], [583, 1.12], [605, 0.92], [605, 0.92], [617, 0.68], [617, 0.68], [735, 0.96], [735, 0.96], [752, 0.98], [752, 0.98]]}]}, "measured": ["Measured on CaAl2O4 (monoclinic, P21/c): density 2.98 g/cm³ (298 K).", "Measured on CaAl2O4 (orthorhombic): density 2.98 g/cm³ (single crystal).", "Measured on CaAl2O4 (P21/c): density 2.98 g/cm³.", "Measured on CaAl2O4 (P21/c): heat capacity 16.9 J/(K·mol of atoms) (powder, 298 K, adiabatic calorimetry).", "Measured on CaAl2O4 (P21/c): heat capacity 120.5 J/(mol K), or 17.21 J/(K·mol of atoms) (300 K).", "Measured on CaAl2O4 (P21/c): heat capacity 17.26 J/(K·mol of atoms) (298.15 K).", "Measured on CaAl2O4 (P21/c): linear thermal expansion coefficient 6.8 10⁻⁶/K (273 to 1473 K).", "Measured on CaAl2O4 (P21/c): linear thermal expansion coefficient 6.5 10⁻⁶/K (273 to 1073 K).", "Measured on CaAl2O4 (P21/c): volume 12.73 Å³/atom (diffraction).", "Measured on CaAl2O4 (P21/c): volume 12.76 Å³/atom (diffraction)."], "structure": {"cell": {"a": 5.559, "b": 3.762, "c": 7.052, "beta": 101.4}, "sites": [["Ca", "2e", 0.2312, 0.25, 0.4282], ["Al", "2e", 0.3464, 0.25, 0.8712], ["Al", "2e", 0.8442, 0.25, 0.8877], ["O", "2e", 0.0424, 0.25, 0.6969], ["O", "2e", 0.1433, 0.25, 0.0746], ["O", "2e", 0.5568, 0.25, 0.6934], ["O", "2e", 0.6421, 0.25, 0.0715]], "relaxed_in": "r²SCAN", "starting_structure": "a calculated one from the Materials Project"}, "ground_state": {"method": "r²SCAN", "program": "dft", "energy_above_hull_meV_per_atom": 0, "magnetic_order": "none"}, "notes_on_the_results": {"notes": ["As a check, a set that samples the zone more coarsely (2 special wavevectors, in supercells of up to 28 atoms) gives a mean coefficient of 7.7 × 10⁻⁶/K and a mean Grüneisen parameter of 1.36, both at 300 K. In one direction the two sets' coefficients differ by up to 0.5 × 10⁻⁶/K. Both sets were chosen by the learned potentials PET-OMAD and PET-OMat, which give 9.0 and 9.2 × 10⁻⁶/K for the mean coefficient at 300 K, on structures that the potentials relaxed and DFT didn't.", "In the coarser set of wavevectors, the Grüneisen parameters of the groups of modes differ by up to 0.09, and their mean frequencies by up to 2%.", "Modes with a negative Grüneisen parameter cancel under 1% of what the rest adds to the mean coefficient. In the coarser set that share is 0%.", "In so low a symmetry the expansion's principal directions needn't be the cell's axes. That of the lowest coefficient lies at 21° to a, 90° to b and 81° to c, and that of the highest at 69° to a, 90° to b and 9° to c. At the rate that holds at 300 K, β changes by +0.05° for each 1000 K.", "In DFT the crystal has no imaginary mode at the wavevectors that were calculated for these numbers, near the volume that zero-point motion gives it. It is stable throughout the zone in the learned potentials PET-OMAD and PET-OMat, on structures that the potentials relaxed and DFT didn't. But in the learned potential PET-MAD, which relaxes the structure in place of DFT, the crystal has an imaginary mode of 39i cm⁻¹ at rest or under a slight strain. None of the distortions that DFT tried, which a separate search in learned potentials chose and which were frozen in with nothing relaxed, lowers its energy by as much as 0.3 meV per atom. If it has a very soft mode after all, so few wavevectors miss what that adds.", "A separate calculation of its harmonic spectrum, by frozen waves, found no imaginary mode at its own wavevectors."]}, "run_times": {"this_property": ["The learned potential PET-OMAD, relaxation, and quasi-harmonic phonons in supercells (14-atom unit cell): 3.1 min on 4 vCPUs (AMD EPYC).", "The learned potential PET-MAD, relaxation, and quasi-harmonic phonons in supercells (14-atom unit cell): 6.3 min on 4 vCPUs (AMD EPYC).", "The learned potential PET-OMat, relaxation, and quasi-harmonic phonons in supercells (14-atom unit cell): 2.9 min on 4 vCPUs (Intel Xeon).", "The learned potential PET-MAD, search for soft phonons and shears in small supercells, with nothing relaxed (14-atom unit cell, 8 irreducible q-points): 74 s on 4 vCPUs (AMD EPYC).", "The learned potential PET-OMat, search for soft phonons and shears in small supercells, with nothing relaxed (14-atom unit cell, 8 irreducible q-points): 53 s on 4 vCPUs (AMD EPYC).", "r²SCAN single point, 6 runs: from 10 s (14 atoms, 280 k-points) to 45 s (28 atoms, 144 k-points) on 4 vCPUs, summing to 2.5 min.", "r²SCAN single point (14 atoms, 280 k-points): 6 s on 16 vCPUs (AMD EPYC).", "r²SCAN single point, 684 runs: from 12 s (14 atoms, 150 k-points) to 52 s (28 atoms, 36 k-points) on 4 vCPUs (AMD EPYC), summing to 5.9 h.", "r²SCAN single point, 176 runs (56 atoms): from 12 s (16 k-points) to 30 s (18 k-points) on 16 vCPUs (AMD EPYC), summing to 64 min.", "Together these used 42 vCPU-hours."]}}